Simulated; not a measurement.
{"property": "migration barrier of a dopant or an impurity", "host": "GeO2", "host_structure": "rutile", "guest": "Hf", "defect": "interstitial Hf", "charge": 4, "unpaired_electrons": 0, "choice_of_charge": "A rough first look in r²SCAN tried the charges +4, +3 and +2. This one was taken as the lowest of those over part of the gap. It needn't be the stable one at a given Fermi level.", "definition": "The highest point of the lowest path that was found on which the guest can travel without end in at least one direction, counted from the defect's lowest form (a form is a relaxed local minimum), at a fixed charge and spin. As for diffusion in equilibrium, the path needn't pass through that form, though a guest that starts there has to get out of it first. The guest may take a host atom's site while that atom stays beside it (within 3.3 Å for the lowest form, unless the path has a lower one, and about 4.7 Å on the way, or 0.3 Å more in the larger cell). It leaves out the energy to form the defect, and any trapping at others.", "method": "Plane-wave PAW DFT in our DFT code, on the host's r²SCAN lattice, with the supercell fixed and all atoms free. Forms were relaxed from many starts and joined by climbing-image elastic bands, in r²SCAN at 420 eV, in 96 sites with one mean-value k-point. The search then went on from its low forms and hops in 288 sites with one mean-value k-point. In all it took 87 relaxations and 76 bands in r²SCAN. r²SCAN's barrier is from single points on the deciding structures, at 520 eV with 2×2×2 k-points. HSE06's adds to each of those the change from r²SCAN to HSE06 in the 96-site cell, where both relaxed the forms and the bands. HSE06 had no search of its own. The barrier has no spin polarisation. Single points at 420 eV, with the searches' k-points, then tested the lowest form and the highest saddle against r²SCAN's triplet and, if that lay under 2.5 eV above, against a start with opposite spins. Warnings about magnetism can come from those. A charged cell has a uniform background, and no correction, which would nearly cancel in a barrier. There is no zero-point, thermal, spin–orbit or added dispersion term.", "known_errors": "Against measured barriers of interstitials, r²SCAN missed 13 in covalent semiconductors, mostly silicon, by 0.11 eV on average (at worst 0.75 too low); 5 of H, Li and He in TiO₂, SnO₂ and In₂O₃ by 0.42 eV on average (at worst 1.15 too low); and 10 loosely measured ones, most in nitrides, by 0.43 eV on average (at worst 1.15 too low). HSE06 did about as well. None was of a halogen or in HfO₂, ZrO₂ or Al₂O₃, and a measured barrier can include trapping or be along a harder direction. The search can miss a lower form or path. A second one, with other random starts and twice the effort, moved 3 of 97 barriers by over 0.1 eV. VASP, on the same structures, came within 0.02 eV of 18 r²SCAN barriers of closed-shell defects in hosts with a gap, on average, and 0.11 at worst.", "doubts": ["Some of these results are doubtful; see the notes after them."], "migration_barrier_eV": {"r2SCAN": 1.89, "HSE06": 1.94}, "r2SCAN_barrier_is_for_travel": "along [0 0 1]", "directions": {"about": "These are r²SCAN's as relaxed, and those by extent count from form A. Directions and planes are in the conventional cell, and stand for their equivalents, which together may span more dimensions than one path does. All but the lowest had a lighter search, and so are upper bounds.", "r2SCAN_barriers_by_extent_of_travel_eV": {"along [0 0 1]": 1.89, "in all three dimensions": 1.97}, "if_it_never_rests_on_a_host_site": {"r2SCAN_barrier_eV": 1.63, "from_a_form_whose_r2SCAN_energy_is_eV": 0.26, "which_is": "Hf 0.7 Å from a site of Ge, with a displaced Ge atom 2.8 Å from it. Nearest to the guest are 3 O at 1.91 to 1.92 Å and 3 O at 2.27 to 2.31 Å."}}, "path": {"about": "Structures and energies here are r²SCAN's as relaxed, before the final single points, and energies count from form A. A letter stands for all of a form's copies by symmetry, and a hop may be taken either way. Up to five of the lowest forms are listed, with those on the path. Other atoms than those named may lie well off their sites.", "forms": {"A": {"r2SCAN_energy_eV": 0.0, "is": "Hf 0.5 Å from a site of Ge, with a displaced Ge atom 2.9 Å from it. Nearest to the guest are 6 O at 1.92 to 2.24 Å."}, "B": {"r2SCAN_energy_eV": 0.22, "is": "Hf 0.5 Å from a site of Ge, with a displaced Ge atom 3.0 Å from it. Nearest to the guest are 6 O at 1.92 to 2.22 Å."}, "C": {"r2SCAN_energy_eV": 0.26, "is": "Hf 0.7 Å from a site of Ge, with a displaced Ge atom 2.8 Å from it. Nearest to the guest are 3 O at 1.91 to 1.92 Å and 3 O at 2.27 to 2.31 Å."}, "D": {"r2SCAN_energy_eV": 1.59, "is": "Hf between the sites. Nearest to the guest are 4 O at 1.97 Å and 4 O at 2.44 Å."}}, "hops": [{"hop": 1, "between": ["D", "D"], "largest_moves": "Hf by 1.4 Å", "r2SCAN_energies_along_it_eV": [1.59, 1.76, 1.89, 1.76, 1.59], "is_the_highest": true}], "a_sequence_of_hops_that_repeats": [1], "at_the_highest_saddle": "Nearest to the guest are 6 O at 1.97 to 2.06 Å.", "r2SCAN_top_of_the_lowest_path_found_that_passes_through_A_as_relaxed_eV": 1.97}, "r2SCAN_as_relaxed_by_sites_in_the_supercell_eV": {"96": 1.8, "288": 1.89, "96, for the larger cell's form and saddle": 1.67}, "structures": {"about": "The cells are the host's r²SCAN ones. The atoms are those within 4.5 Å of the guest, in Å from it, as r²SCAN relaxed them. The saddle needn't lie beside the lowest form.", "space_group": "P4_2/mnm (136)", "conventional_cell_ang": [[4.41, 0.0, 0.0], [0.0, 4.41, 0.0], [0.0, 0.0, 2.87]], "supercell_ang": [[8.821, 8.821, 8.609], [8.821, -8.821, -8.609], [-8.821, 8.821, -8.609]], "lowest_form": ["Hf 0.00 0.00 0.00", "O -0.84 -0.52 1.64", "O 1.65 -1.05 -0.10", "O -0.78 -0.52 -1.75", "O 0.99 1.22 1.39", "O -1.20 1.78 -0.10", "O 0.92 1.28 -1.59", "O -1.09 -2.51 -0.07", "Ge 0.17 0.44 2.87", "Ge -0.43 2.45 -1.54", "O -2.86 -0.94 -0.09", "Ge 0.20 0.21 -3.11", "Ge -2.13 -1.88 1.42", "Ge -2.10 -1.89 -1.57", "O 1.51 -0.94 2.77", "Ge 2.45 -1.85 1.37", "Ge 2.47 -1.90 -1.53", "O 1.56 -0.98 -2.95", "O -1.19 1.80 2.77", "O 1.03 -3.14 1.36", "Ge -2.06 2.65 1.34", "O 3.17 1.74 -0.10", "O -1.13 1.74 -3.00", "O 1.04 -3.15 -1.53", "O 1.38 3.40 -0.16", "Ge 2.31 2.57 1.36", "O -3.38 1.24 1.31", "O -3.38 1.11 -1.53", "Ge 2.51 2.67 -1.52", "O 3.72 -0.46 1.35", "Ge 0.19 -4.01 -0.08", "O 3.73 -0.47 -1.53", "O -1.24 -2.71 2.83", "O -1.23 -2.71 -2.99", "O -3.00 -0.99 2.82", "O 3.29 -2.72 -0.07", "O -0.73 4.01 1.30", "Ge -4.29 0.27 -0.05", "O -2.97 -1.02 -2.98", "O -0.72 -0.43 4.26", "O -0.74 4.14 -1.53"], "highest_saddle": ["Hf 0.00 0.00 0.00", "O 0.99 1.70 0.00", "O -0.99 -1.70 0.00", "O -1.40 0.74 1.31", "O -1.40 0.74 -1.31", "O 1.40 -0.74 -1.31", "O 1.40 -0.74 1.31", "Ge -2.74 0.01 0.00", "Ge 2.74 -0.01 0.00", "Ge 0.10 2.57 1.47", "Ge -0.10 -2.57 1.47", "Ge 0.10 2.57 -1.47", "Ge -0.10 -2.57 -1.47", "O -0.84 -1.41 2.76", "O 0.84 1.41 2.76", "O -0.84 -1.41 -2.76", "O 0.84 1.41 -2.76", "O -0.88 3.14 0.00", "O 0.88 -3.14 0.00", "O -3.16 -0.91 1.46", "O -3.16 -0.91 -1.46", "O 3.16 0.91 1.46", "O 3.16 0.91 -1.46", "Ge -2.23 -0.02 2.85", "Ge -2.23 -0.02 -2.85", "Ge 2.23 0.02 -2.85", "Ge 2.23 0.02 2.85", "O -3.66 1.47 0.00", "O 3.66 -1.47 0.00", "O 1.42 3.73 1.44", "O 1.42 3.73 -1.44", "O -1.42 -3.73 1.44", "O -1.42 -3.73 -1.44", "O -0.89 3.09 -2.86", "O -0.89 3.09 2.86", "O 0.89 -3.09 2.86", "O 0.89 -3.09 -2.86"]}, "notes_on_the_results": {"doubts": ["In r²SCAN a form with the displaced host atom further from the guest, or the host further rearranged, lies up to 0.7 eV below the lowest compact form. It isn't the zero here, so the barrier may be too low by that much, or the defect may break up before it travels."]}, "warnings_in_any_run_including_those_set_aside": {"cutoff_below_recommended": "The cutoff of 420 eV is below the recommended 500 eV.", "changed_orbitals": "An atom's p, d or f electrons moved to other orbitals or atoms between two SCF runs.", "lost_moment": "An atom or the cell lost its initial magnetic moment.", "neb_end_point": "The first end point is at least 0.024 eV higher than another geometry on the same side of the energy maximum, so the barrier from this end point is underestimated.", "barrier_in_doubt": "The path is highest at an end point, so it has no barrier, to the accuracy of force_tolerance."}, "run_times": ["a first look at one charge, with several r²SCAN relaxations side by side, in our DFT code (97 atoms): 286 s on 16 vCPUs (AMD EPYC).", "a stretch of the search, which is many r²SCAN relaxations and elastic bands, in our DFT code, 4 runs (97 to 289 atoms): 129 to 6,387 s each on 16 vCPUs (AMD EPYC, Intel Xeon).", "r²SCAN single point, in our DFT code, 2 runs (97 atoms): 20 s each on 16 vCPUs (AMD EPYC).", "r²SCAN single point, at the higher cutoff and on the finer mesh, in our DFT code, 3 runs (289 atoms): 325 to 384 s each on 16 vCPUs (AMD EPYC).", "relaxations in r²SCAN and then in HSE06, in our DFT code (97 atoms): 99 s on 16 vCPUs (AMD EPYC).", "elastic bands in r²SCAN and then in HSE06, with their ends' relaxations, in our DFT code, 2 runs (97 atoms): 379 to 512 s each on 16 vCPUs (AMD EPYC).", "HSE06 single point, in our DFT code (97 atoms): 53 s on 16 vCPUs (AMD EPYC).", "r²SCAN single points that test a closed shell against spin-polarised states, in our DFT code, 3 runs (97 to 289 atoms): 51 to 426 s each on 16 vCPUs (AMD EPYC)."]}